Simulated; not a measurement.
{"material": "AuSb₂ on AlGaSb₂(001)", "family": "metallic compounds on III–V and II–VI semiconductors", "design": {"semiconductor": "AlGaSb2", "face": "(001)", "contact": "AuSb2"}, "name": "AuSb₂ on AlGaSb₂(001)", "semiconductor": "AlGaSb2", "semiconductor_face": "(001)", "contact": "AuSb2", "contact_structure": "relaxed from COD 9016730", "contact_space_group": "Pa-3", "spin": "none, so any magnetic order is left out", "terminating_element": null, "segregated_element": null, "method": "Periodic cells of alternating semiconductor and contact, each with two interfaces and its own orientation of the contact, which takes the strain. The learned potential PET-MAD chose each cell's endings and arrangement. Our DFT code then relaxed all but the semiconductor's middle in r²SCAN (with that build's own PAW datasets, at 480 eV). That build's own runs of the bulk crystals set its energies and levels against tables of the crystals' lattices, energies of formation and HSE06 band edges. Those tables and the comparison with measurements were made beforehand, with older builds of our DFT code. A barrier joins r²SCAN's Fermi level to the bulk's HSE06 band edges through the electrostatic potential in that middle, with spin–orbit coupling in the valence edge. It and the interface energy are means of the cell's two interfaces. The interface energy is against the bulk semiconductor and the strained contact, whose strain energy is the learned potential's, at the chemical potentials given, which are in the middle of any range that is left free, and against the pure element for any added atoms. That with no reservoir has each cell at the potentials that favour it least, of those that the two crystals allow with the difference between the two mixed elements held as given. A relaxation has settled once its forces are under 0.12 eV/Å and the next step promises under 0.03 eV, or once they are under 0.35 eV/Å and two steps have gained under 0.03 eV.", "check_against_measurements": {"summary": "This method failed its comparison with measurements on such contacts. Against 47 published barriers of cleanly laid contacts on III–V crystals, nearly all pure metals and two on an antimony-covered face, it was 0.30 eV off (root mean square), and 0.19 eV too low on average. The difference between two contacts on one crystal was 0.22 eV off, which is worse than the 0.17 eV of predicting none, though the difference between two semiconductors under one metal did beat that. These compounds, the ordered alloys and interface energies are unchecked. So these values are this method's, and aren't known to be a real contact's.", "properties": {}}, "notes": ["with one cell, the barrier is that of the arrangement found, and another search could give a different one", "every interface is clean and at 0 K; the search lets the outer 3 to 4 Å of each crystal mix, which for a reactive metal can take up most or all of the contact, as that may be only 11 Å thick", "the search is short and can miss the lowest arrangement, and the barriers have no image lowering or band bending", "the k-mesh is shifted to leave out the zone's centre, so states at a band's very edge aren't sampled; a negative barrier means that the Fermi level lies in the band, and its size is rough", "VASP supplied the band edges' small steps from the k-mesh to the true extrema, and the spin–orbit shift", "the two mixed elements' chemical potentials differ as the energies of formation of AlSb and GaSb do, or as nearly as the contact allows", "AlGaSb₂ is an ordered crystal, which stands for the alloy with equal parts", "a parent compound's calculated gap is 0.2 to 0.4 eV too narrow, so this crystal's is probably narrower than the real alloy's"], "caution": "Some of these results are doubtful; see the notes after them.", "electron_barrier_eV": 0.52, "hole_barrier_eV": 0.32, "hse06_band_gap_eV": 0.85, "interface_energy_J_per_m2": 0.58, "interface_energy_with_no_reservoir_J_per_m2": 0.62, "values_are": "means over the cells", "cells_without_a_result": 0, "barrier_standard_error_eV": 0.14, "barrier_standard_error_is": "from the 0.14 eV by which such a contact's cells usually scatter", "chemical_potentials_against_the_elements_eV": {"Al": -0.49, "Ga": -0.42, "Sb": -0.04, "Au": -0.09}, "cells": [{"contact_face": "(100)", "contact_strains_percent": [2.3, 2.3], "area_angstrom2": 95.0, "formula": "Al20Au16Ga20Sb82", "electron_barrier_eV": 0.52, "hole_barrier_eV": 0.32, "interface_energy_J_per_m2": 0.58, "k_mesh": [4, 4, 1], "largest_force_eV_per_angstrom": 0.061, "relaxation_settled": true, "thickest_mixed_layer_angstrom": 0.0, "contact_atoms": 51, "contact_atoms_over_3.6_angstrom_from_the_semiconductors": 36, "structure_from_the_learned_potential": {"lattice_angstrom": [[4.358, 8.716, 0.0], [-8.716, 4.358, 0.0], [-0.614, -1.419, 42.033]], "species": ["Sb", "Sb", "Sb", "Sb", "Au", "Au", "Au", "Au", "Sb", "Sb", "Sb", "Sb", "Sb", "Sb", "Sb", "Sb", "Sb", "Al", "Al", "Al", "Al", "Al", "Sb", "Sb", "Sb", "Sb", "Sb", "Ga", "Ga", "Ga", "Ga", "Ga", "Sb", "Sb", "Sb", "Sb", "Sb", "Al", "Al", "Al", "Al", "Al", "Sb", "Sb", "Sb", "Sb", "Sb", "Ga", "Ga", "Ga", "Ga", "Ga", "Sb", "Sb", "Sb", "Sb", "Sb", "Al", "Al", "Al", "Al", "Al", "Sb", "Sb", "Sb", "Sb", "Sb", "Ga", "Ga", "Ga", "Ga", "Ga", "Sb", "Sb", "Sb", "Sb", "Sb", "Al", "Al", "Al", "Al", "Al", "Sb", "Sb", "Sb", "Sb", "Sb", "Ga", "Ga", "Ga", "Ga", "Ga", "Sb", "Sb", "Sb", "Sb", "Sb", "Sb", "Sb", "Sb", "Sb", "Sb", "Sb", "Au", "Au", "Sb", "Sb", "Sb", "Au", "Au", "Sb", "Sb", "Sb", "Sb", "Sb", "Sb", "Sb", "Sb", "Au", "Au", "Au", "Au", "Sb", "Sb", "Sb", "Sb", "Sb", "Sb", "Sb", "Sb", "Au", "Au", "Au", "Au", "Sb", "Sb", "Sb", "Sb"], "cartesian_positions_angstrom": [[-4.232, 9.112, -15.942], [-4.947, 5.346, -15.873], [-2.04, 2.393, -15.803], [1.668, 7.251, -15.786], [-4.313, 11.767, -15.279], [-6.469, 7.574, -15.071], [0.156, 9.55, -15.139], [-2.257, 5.109, -15.053], [-1.993, 7.945, -14.557], [-1.659, 11.733, -14.588], [0.434, 5.139, -14.19], [-0.165, 1.105, -13.978], [1.829, 8.877, -12.543], [-5.799, 8.721, -12.432], [-2.83, 4.439, -12.306], [-5.738, 4.358, -12.058], [-2.838, 8.729, -11.976], [2.259, 6.646, -11.026], [-2.293, 2.2, -10.859], [-6.422, 6.672, -10.784], [-2.32, 6.481, -10.649], [-2.096, 10.938, -10.609], [-0.013, 2.207, -9.396], [0.051, 6.493, -9.39], [-4.397, 10.988, -9.257], [0.059, 10.799, -9.104], [-4.406, 6.526, -9.041], [-4.368, 4.295, -7.628], [-4.368, 8.797, -7.67], [-0.002, 0.08, -7.719], [0.01, 4.351, -7.76], [0.01, 8.583, -7.685], [-6.537, 4.358, -6.152], [2.179, 4.358, -6.152], [2.179, 8.716, -6.152], [-2.179, 4.358, -6.152], [-2.179, 8.716, -6.152], [-2.179, 10.896, -4.608], [-6.537, 6.537, -4.608], [2.179, 6.537, -4.608], [-2.179, 2.179, -4.608], [-2.179, 6.537, -4.608], [-4.358, 2.179, -3.064], [-4.358, 6.537, -3.064], [-4.358, 10.896, -3.064], [-0.0, 2.179, -3.064], [-0.0, 6.537, -3.064], [-4.358, 4.358, -1.532], [-4.358, 8.716, -1.532], [0.0, 0.0, -1.532], [-0.0, 4.358, -1.532], [-0.0, 8.716, -1.532], [-6.537, 4.358, 0.0], [2.179, 4.358, 0.0], [2.179, 8.716, 0.0], [-2.179, 4.358, 0.0], [-2.179, 8.716, 0.0], [-2.179, 10.896, 1.544], [-6.537, 6.537, 1.544], [2.179, 6.537, 1.544], [-2.179, 2.179, 1.544], [-2.179, 6.537, 1.544], [-4.358, 2.179, 3.088], [-4.358, 6.537, 3.088], [-4.358, 10.896, 3.088], [-0.0, 2.179, 3.088], [-0.0, 6.537, 3.088], [-4.358, 4.358, 4.62], [-4.358, 8.716, 4.62], [0.0, 0.0, 4.62], [-0.0, 4.358, 4.62], [-0.0, 8.716, 4.62], [-6.537, 4.358, 6.152], [2.179, 4.358, 6.152], [2.179, 8.716, 6.152], [-2.179, 4.358, 6.152], [-2.179, 8.716, 6.152], [-2.17, 10.896, 7.697], [-6.545, 6.534, 7.679], [2.16, 6.533, 7.691], [-2.188, 2.181, 7.681], [-2.168, 6.543, 7.693], [-4.37, 10.896, 9.218], [-0.007, 2.224, 9.213], [-4.36, 6.485, 9.216], [0.014, 10.848, 9.255], [-0.005, 6.53, 9.277], [4.171, 8.754, 10.7], [-4.439, 8.676, 10.7], [-4.214, 4.313, 10.786], [0.187, 8.68, 10.849], [-0.092, 4.365, 10.83], [-6.594, 4.323, 12.065], [-2.201, 8.677, 12.195], [2.167, 4.528, 12.279], [2.271, 9.1, 12.494], [-2.169, 4.093, 12.502], [-6.316, 6.523, 13.879], [-2.627, 10.913, 13.965], [-2.461, 6.506, 14.09], [3.103, 6.847, 14.195], [-0.31, 2.451, 14.834], [0.107, 6.77, 15.501], [3.672, 8.763, 16.181], [-1.588, 10.737, 16.972], [-5.403, 8.687, 16.328], [-3.204, 1.751, 16.708], [-5.723, 4.775, 16.821], [-3.716, 6.569, 17.188], [0.548, 4.409, 16.851], [-2.145, 4.33, 17.698], [-4.25, 10.98, 17.628], [0.65, 1.804, 17.814], [-1.5, 8.106, 17.547], [1.395, 9.936, 19.554], [-5.064, 7.739, 19.535], [-5.441, 4.086, 19.7], [1.076, 5.957, 19.313], [-2.731, 3.9, 20.389], [-4.959, 10.465, 20.283], [-0.601, 8.108, 20.214], [-7.162, 6.133, 20.533], [-2.813, 6.638, 21.051], [3.714, 8.813, 21.017], [-0.022, 3.985, 21.102], [-2.226, 10.41, 20.987], [-3.292, 2.822, 22.879], [-5.493, 9.352, 22.778], [-6.044, 5.56, 22.978], [0.472, 7.663, 22.771], [2.643, 9.324, 23.572], [-3.799, 7.174, 23.58], [-1.671, 11.536, 23.532], [0.507, 4.969, 23.642], [-2.21, 4.935, 24.472], [-4.393, 11.568, 24.246], [0.461, 2.257, 24.511], [-1.654, 8.828, 24.329]]}, "structure_relaxed_in_r2scan": {"lattice_angstrom": [[4.358, 8.716, 0.0], [-8.716, 4.358, 0.0], [-0.626, -1.478, 42.003]], "species": ["Sb", "Sb", "Sb", "Sb", "Au", "Au", "Au", "Au", "Sb", "Sb", "Sb", "Sb", "Sb", "Sb", "Sb", "Sb", "Sb", "Al", "Al", "Al", "Al", "Al", "Sb", "Sb", "Sb", "Sb", "Sb", "Ga", "Ga", "Ga", "Ga", "Ga", "Sb", "Sb", "Sb", "Sb", "Sb", "Al", "Al", "Al", "Al", "Al", "Sb", "Sb", "Sb", "Sb", "Sb", "Ga", "Ga", "Ga", "Ga", "Ga", "Sb", "Sb", "Sb", "Sb", "Sb", "Al", "Al", "Al", "Al", "Al", "Sb", "Sb", "Sb", "Sb", "Sb", "Ga", "Ga", "Ga", "Ga", "Ga", "Sb", "Sb", "Sb", "Sb", "Sb", "Al", "Al", "Al", "Al", "Al", "Sb", "Sb", "Sb", "Sb", "Sb", "Ga", "Ga", "Ga", "Ga", "Ga", "Sb", "Sb", "Sb", "Sb", "Sb", "Sb", "Sb", "Sb", "Sb", "Sb", "Sb", "Au", "Au", "Sb", "Sb", "Sb", "Au", "Au", "Sb", "Sb", "Sb", "Sb", "Sb", "Sb", "Sb", "Sb", "Au", "Au", "Au", "Au", "Sb", "Sb", "Sb", "Sb", "Sb", "Sb", "Sb", "Sb", "Au", "Au", "Au", "Au", "Sb", "Sb", "Sb", "Sb"], "cartesian_positions_angstrom": [[-4.165, 9.111, -15.964], [-4.954, 5.332, -15.861], [-2.019, 2.404, -15.798], [1.691, 7.272, -15.808], [-4.299, 11.746, -15.258], [-6.42, 7.631, -15.085], [0.176, 9.55, -15.197], [-2.259, 5.099, -15.064], [-1.942, 7.922, -14.56], [-1.651, 11.7, -14.571], [0.433, 5.159, -14.238], [-0.223, 1.043, -13.924], [1.758, 8.878, -12.514], [-5.774, 8.694, -12.417], [-2.859, 4.424, -12.309], [-5.759, 4.359, -12.058], [-2.831, 8.73, -11.989], [2.249, 6.64, -11.027], [-2.297, 2.197, -10.839], [-6.421, 6.665, -10.762], [-2.315, 6.473, -10.649], [-2.104, 10.941, -10.596], [-0.014, 2.211, -9.372], [0.053, 6.496, -9.373], [-4.405, 10.986, -9.243], [0.054, 10.815, -9.085], [-4.401, 6.527, -9.03], [-4.368, 4.304, -7.617], [-4.364, 8.798, -7.667], [-0.004, 0.079, -7.713], [0.01, 4.356, -7.75], [0.012, 8.594, -7.681], [-6.537, 4.358, -6.152], [2.179, 4.358, -6.152], [2.179, 8.716, -6.152], [-2.179, 4.358, -6.152], [-2.179, 8.716, -6.152], [-2.179, 10.896, -4.608], [-6.537, 6.537, -4.608], [2.179, 6.537, -4.608], [-2.179, 2.179, -4.608], [-2.179, 6.537, -4.608], [-4.358, 2.179, -3.064], [-4.358, 6.537, -3.064], [-4.358, 10.896, -3.064], [0.0, 2.179, -3.064], [0.0, 6.537, -3.064], [-4.358, 4.358, -1.532], [-4.358, 8.716, -1.532], [0.0, 0.0, -1.532], [0.0, 4.358, -1.532], [0.0, 8.716, -1.532], [-6.537, 4.358, 0.0], [2.179, 4.358, 0.0], [2.179, 8.716, 0.0], [-2.179, 4.358, 0.0], [-2.179, 8.716, 0.0], [-2.179, 10.896, 1.544], [-6.537, 6.537, 1.544], [2.179, 6.537, 1.544], [-2.179, 2.179, 1.544], [-2.179, 6.537, 1.544], [-4.358, 2.179, 3.088], [-4.358, 6.537, 3.088], [-4.358, 10.896, 3.088], [0.0, 2.179, 3.088], [0.0, 6.537, 3.088], [-4.358, 4.358, 4.62], [-4.358, 8.716, 4.62], [0.0, 0.0, 4.62], [0.0, 4.358, 4.62], [0.0, 8.716, 4.62], [-6.537, 4.358, 6.152], [2.179, 4.358, 6.152], [2.179, 8.716, 6.152], [-2.179, 4.358, 6.152], [-2.179, 8.716, 6.152], [-2.163, 10.896, 7.709], [-6.542, 6.534, 7.688], [2.163, 6.531, 7.694], [-2.183, 2.179, 7.689], [-2.172, 6.542, 7.696], [-4.366, 10.892, 9.221], [-0.005, 2.228, 9.22], [-4.357, 6.48, 9.221], [0.025, 10.847, 9.274], [-0.005, 6.539, 9.264], [4.201, 8.748, 10.701], [-4.419, 8.673, 10.706], [-4.206, 4.316, 10.794], [0.19, 8.675, 10.862], [-0.08, 4.381, 10.821], [-6.581, 4.324, 12.072], [-2.19, 8.685, 12.201], [2.177, 4.53, 12.264], [2.299, 9.041, 12.503], [-2.146, 4.123, 12.499], [-6.326, 6.54, 13.881], [-2.618, 10.925, 13.97], [-2.48, 6.515, 14.099], [3.149, 6.829, 14.249], [-0.338, 2.413, 14.802], [0.058, 6.762, 15.539], [3.72, 8.745, 16.193], [-1.594, 10.769, 17.055], [-5.437, 8.694, 16.337], [-3.217, 1.723, 16.749], [-5.697, 4.796, 16.777], [-3.702, 6.586, 17.196], [0.523, 4.392, 16.888], [-2.15, 4.321, 17.734], [-4.263, 10.973, 17.664], [0.673, 1.795, 17.818], [-1.506, 8.125, 17.579], [1.383, 9.936, 19.588], [-5.05, 7.736, 19.509], [-5.445, 4.114, 19.672], [1.07, 5.97, 19.299], [-2.732, 3.89, 20.404], [-4.97, 10.446, 20.294], [-0.62, 8.094, 20.219], [-7.193, 6.148, 20.497], [-2.827, 6.617, 21.022], [3.694, 8.796, 21.027], [-0.021, 3.984, 21.094], [-2.212, 10.435, 20.968], [-3.269, 2.853, 22.901], [-5.483, 9.422, 22.786], [-6.06, 5.576, 22.926], [0.458, 7.675, 22.755], [2.662, 9.334, 23.556], [-3.821, 7.187, 23.503], [-1.658, 11.565, 23.48], [0.504, 4.982, 23.602], [-2.213, 5.0, 24.463], [-4.363, 11.601, 24.292], [0.473, 2.276, 24.511], [-1.684, 8.84, 24.277]]}}], "notes_on_the_results": {"notes": ["along (001) this ordered alloy is a stack of pure planes, and the search tried only three of each face's four endings, so which parent compound's layer meets the contact, and a surplus of up to a plane, may come from that limit or from only a slight preference"]}, "run_times": ["structure search with the learned potential PET-MAD (138 atoms): 586 s on 16 vCPUs (Intel Xeon).", "r²SCAN relaxation of a contact's cell in our DFT code (138 atoms): 142 s on 32 vCPUs (AMD EPYC).", "r²SCAN single point of a contact's cell in our DFT code (138 atoms): 81 s on 32 vCPUs (AMD EPYC).", "r²SCAN single point of the bulk semiconductor in our DFT code (4 atoms): 7 s on 16 vCPUs (Intel Xeon).", "r²SCAN single points of the bulk references in our DFT code, 5 runs (1 to 12 atoms): 4 to 8 s each on 8 vCPUs (AMD EPYC).", "r²SCAN single points of the bulk references in our DFT code (1 atoms): 5 s on 16 vCPUs (AMD EPYC)."]}